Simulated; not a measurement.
{"formula": "TbP", "space_group": "Fm-3m", "property": "relaxed structure and formation energy", "method": {"name": "r²SCAN", "program": "our DFT code", "known_error": "On compounds of trivalent lanthanides with 4f in the core in our tests, it missed measured volumes by 1.5% and five formation enthalpies by 0.1 eV per atom on average. Its competing phases and elements may have used any of our builds. Put on one zero, their energies agreed within 0.13 meV per atom in nine of ten, but about one magnetic run in fifty ended in another state."}, "notes": ["A learned potential took the relaxation's first steps, and DFT finished it. No distortion of lower symmetry was looked for, except any that an order of spins or orbitals brings, so the crystal may be unstable against one.", "The hull is built from a list of measured and predicted phases of these elements, in the same method. Most of those were relaxed by a learned potential and then loosely by DFT, which in a few left the potential's cell as it was.", "The states at the Fermi level are averaged over about 0.1 eV.", "Our list of phases has no other structure of this formula, so none was compared.", "Tb is calculated as trivalent, with its 4f electrons held in the core, so their moment and levels are left out. Its PAW file is pslibrary's, regenerated with an added f projector that was set by agreement with VASP."], "structure": {"cell": {"a": 5.698}, "sites": [["Tb", "4a", 0, 0, 0], ["P", "4b", 0.5, 0.5, 0.5]], "relaxed_in": "r²SCAN", "before_relaxation": {"source": "a measured one from the Crystallography Open Database", "space_group": "Fm-3m", "cell": {"a": 5.688}, "sites": [["Tb", "4a", 0, 0, 0], ["P", "4b", 0.5, 0.5, 0.5]]}}, "values": {"formation_energy_eV_per_atom": -1.865, "energy_above_hull_meV_per_atom": 0, "band_gap_eV": 0.0, "states_at_fermi_level_per_eV_per_atom": 0.08, "unenhanced_sommerfeld_coefficient_mJ_per_K2_per_mol_of_atoms": 0.19, "density_g_per_cm3": 6.82, "volume_Å3_per_atom": 23.12, "magnetic_order_without_4f_moments": "none", "dimensions_of_bonding": 3, "is_polar": false, "nearest_neighbours_Å": {"Tb–P": 2.85}, "neighbours": {"Tb": "6 P at 2.85 Å [TbP₆ octahedron]", "P": "6 Tb at 2.85 Å"}, "lowest_mixture_of_other_formulas": [{"formula": "Tb6P5", "space_group": "C2/m", "share_of_atoms": 0.786, "formation_energy_eV_per_atom": -1.699, "structure_is_from": "Alexandria"}, {"formula": "TbP2", "space_group": "P2_1/c", "share_of_atoms": 0.214, "formation_energy_eV_per_atom": -1.222, "structure_is_by_analogy": true}], "energy_above_that_mixture_meV_per_atom": -268}, "measured": ["Measured at an unlisted temperature: a = 5.688 Å (Wyckoff, Crystal Structures, volume 1, 1963; COD 9008736). The relaxed volume is 0.5% larger.", "The measured magnetic order is antiferromagnetic, with ferromagnetic (111) planes stacked antiparallel, by neutron diffraction, at low temperature (Wilkinson et al., Journal of the Physical Society of Japan, 1962). The calculation holds the 4f electrons of Tb in the core, and so leaves out their moments.", "The measured ordered moment of its Tb atoms is 6.68 ± 0.23 μB, at 1.5 K, by neutron diffraction, on a single crystal (Kötzler et al., 1979). The calculation holds the 4f electrons of Tb in the core, and so leaves out their moments.", "Another published value of the ordered moment of its Tb atoms is 6.2 μB, at a low temperature, by neutron diffraction (Wilkinson et al., Journal of the Physical Society of Japan, 1962). The calculation holds the 4f electrons of Tb in the core, and so leaves out their moments.", "The measured Néel temperature is 7.3 K, by neutron diffraction (Kötzler et al., Zeitschrift für Physik B, 1979). The calculation holds the 4f electrons of Tb in the core, and so leaves out their moments.", "A real order can be non-collinear, or repeat over a longer distance than any of the few arrangements that are calculated.", "Measured: volume 23.00 Å³/atom (diffraction)."], "notes_on_the_results": {"notes": ["Through its 6 P, Tb shares edges with 12 Tb, and corners with 6 Tb (Tb–P–Tb 180°).", "The formation energy is relative to hcp Tb (with weak ferromagnetic 5d moments in r²SCAN; another order or stacking of that metal may lie slightly lower) and black P (measured enthalpies usually start from red P or else from white P, which lies higher).", "The relaxed crystal is itself among the listed phases, one from the Materials Project, and the Materials Project or the COD lists a sample in its space group.", "Formation energies here have false steps from one lanthanide to the next. The energy above the hull mostly cancels these steps. These calculations overstate the lanthanides' contraction.", "No lower state came from starting with parallel spins.", "It has no gap, as the valence and conduction bands overlap, by at least 0.68 eV.", "In r²SCAN the crystal came out without moments, but a metal with much Tb can have a lower state with weak 5d moments, as the element has. Its formation energy, and any height above the hull, would then be slightly too high."]}, "run_times": {"relaxation_and_ground_state": ["Our DFT code, r²SCAN single point, 4 runs (2 atoms): from 4 s (11×11×11 k-mesh, spin-polarised, light settings) to 5 s (11×11×11 k-mesh, light settings) on 4 vCPUs (AMD EPYC), summing to 19 s.", "Our DFT code, r²SCAN relaxation, 2 runs (2 atoms): 6 s (2,000 k-points, 5 steps) and 16 s (17×17×17 k-mesh, 6 steps) on 4 vCPUs.", "Our DFT code, r²SCAN single point with band energies, 3 runs (2 atoms, 1,024 k-points): from 6 s (bands at 145 k-points) to 7 s (bands at 467 k-points) on 4 vCPUs, summing to 19 s.", "Together these used 4.0 vCPU-minutes."]}}